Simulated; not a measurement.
{"formula": "LaCoPd2Ga4", "space_group": "R-3m", "property": "magnetic ground state among collinear orders", "method": {"name": "r²SCAN", "program": "dft", "known_error": "On metals of V to Ni other than oxides and halides in our tests, it told rightly whether a magnet has a net moment or is an antiferromagnet in 82 of 96, made strong magnets' net moments 14% too large on average, and gave moments to 13 of 22 that have no magnetic order. Its competing phases and elements may have used any of our builds. Put on one zero, their energies agreed within 0.13 meV per atom in nine of ten, but about one magnetic run in fifty ended in another state."}, "notes": ["The moments are spins alone, and a site's is that within a sphere whose radius is about 0.4 of its atom's shortest bond.", "r²SCAN puts the magnetic metals Cr, Fe and Co too low in energy beside many of their compounds, so one that has been made can seem unstable, most of all where that element is among its competing phases.", "Plain r²SCAN's moments in the antiferromagnetic metals that we tested were about right where the measured ones are large, but 1 to 2 μB too high where those are about 2 μB or less. Plain r²SCAN also gives moments, small or large, to many metals that have no magnetic order."], "caution": "Some of these results are doubtful; see the notes after them.", "structure": {"cell": {"a": 4.24, "c": 26.858}, "sites": [["La", "3a", 0, 0, 0], ["Co", "3b", 0, 0, 0.5], ["Pd", "6c", 0, 0, 0.2321], ["Ga", "6c", 0, 0, 0.1346], ["Ga", "6c", 0, 0, 0.4062]], "relaxed_in": "r²SCAN", "starting_structure": "a calculated one from the Alexandria database"}, "values": {"magnetic_order": "antiferromagnetic", "kind_of_order_is_decided_in_this_method": true, "net_moment_μB_per_formula_unit": 0.0, "site_moments_μB": {"Co": [1.47, -1.47]}, "list_of_orders": [{"order": "the ground state's order (spins opposed in 2/3 of the Co–Co pairs at 4.24 Å, 2/3 at 7.35 Å and 1/3 at 9.26 Å)", "energy_meV_per_magnetic_atom": -36}, {"order": "spins opposed in 2/3 of the Co–Co pairs at 4.24 Å, 2/3 at 7.35 Å and 2/3 at 9.26 Å", "energy_meV_per_magnetic_atom": -35}, {"order": "spins opposed in 2/3 of the Co–Co pairs at 4.24 Å, 1/3 at 7.35 Å and 2/3 at 9.26 Å", "energy_meV_per_magnetic_atom": -17.3}, {"order": "parallel spins", "energy_meV_per_magnetic_atom": 0}]}, "ground_state": {"method": "r²SCAN", "program": "dft", "energy_above_hull_meV_per_atom": 92}, "notes_on_the_results": {"notes": ["By their coarse meshes of k-points, the list's energies can be several meV off.", "Spins are opposed in 2/3 of the Co–Co pairs at 4.24 Å. The spins form alternating (101) layers, 3.6 Å apart.", "This is the lowest state found from six collinear starts. The list's distances and energies, per Co, are from rougher runs with fewer k-points, on the structure relaxed from parallel spins. With the two compared states relaxed and with the full k-points, this state lies 27 meV per Co below parallel spins. The list leaves out further states, from +2.9 up.", "In its magnetic order, a distortion strains the crystal by up to 0.5% and shifts atoms by up to 0.01 Å, which is averaged out in the structure that is given."]}}